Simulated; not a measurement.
{"formula": "Sc2Si2O7", "space_group": "C2/m", "property": "core-level binding energy in X-ray photoemission", "of": {"line": "Si 2p3/2"}, "method": {"name": "HSE06 without the valence electrons' spin–orbit coupling, with a core electron taken out of one atom in a supercell of 55 atoms, and the valence electrons relaxed (ΔSCF)", "program": "dft", "known_error": "In our tests without moments, this calculation in HSE06 missed 25 measured lines of B to Ti by 0.45 eV on average, mostly on the low side."}, "notes": ["The hole leaves the supercell charged. The DFT code adds 0.72 eV for its periodic images, with the electrons' permittivity of 3.2 to 3.5 that it gives in r²SCAN.", "Counted from the valence band's top, an energy tells as much of that top as of the atom's charge, and a spectrum that is counted from the Fermi level would lie higher.", "The energies are the calculation's own, with no measured line to set their scale. In the supercell, the DFT code's search for a lower state of the electrons was off. Satellites, vibrations and surfaces are left out.", "The remaining notes are on the crystal's structure and ground state.", "The gap in r²SCAN is typically 20 to 30% too narrow, by our tests."], "values": {"binding_energy_from_the_valence_band_top_eV": 98.32, "counted_from": "the valence band's top"}, "structure": {"cell": {"a": 6.514, "b": 8.5, "c": 4.688, "beta": 102.81}, "sites": [["Sc", "4g", 0, 0.3097, 0], ["Si", "4i", 0.2239, 0, 0.408], ["O", "2c", 0, 0, 0.5], ["O", "4i", 0.3939, 0, 0.7204], ["O", "8j", 0.2359, 0.1575, 0.2131]], "relaxed_in": "r²SCAN", "starting_structure": "a measured one from the Crystallography Open Database"}, "ground_state": {"method": "r²SCAN", "program": "dft", "energy_above_hull_meV_per_atom": 0, "magnetic_order": "none"}, "notes_on_the_results": {"notes": ["The same calculation in plain r²SCAN gives 100.86 eV. Part of that difference is the core's own, and alike in all of the element's crystals."]}, "run_times": {"this_property": ["HSE06 single point (11 atoms, 30 k-points): 5 s on 16 vCPUs (AMD EPYC).", "r²SCAN DFPT permittivity and Born charges with their ground state (11 atoms, 80 k-points, 80-point k-mesh for the density and further k-points of its own for the field's response): 6 s on 16 vCPUs (AMD EPYC).", "pydefect, image-charge correction: 1 s on 4 vCPUs (AMD EPYC).", "HSE06 ΔSCF core-level binding energy from a ground state and a spin-polarised core-hole run (55 atoms, 6 k-points): 7.9 min on 16 vCPUs (AMD EPYC).", "r²SCAN single point (11 atoms, 30 k-points): 5 s on 4 vCPUs (AMD EPYC).", "r²SCAN ΔSCF core-level binding energy from a ground state and a spin-polarised core-hole run (55 atoms, 6 k-points): 32 s on 16 vCPUs (AMD EPYC).", "Together these used 2.3 vCPU-hours."]}}